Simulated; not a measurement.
{"formula": "NiV2Se4S2", "space_group": "C2/m", "property": "Bader charges", "method": {"name": "r²SCAN+rVV10, with Bader's analysis of the density", "program": "our DFT code", "known_error": "In our tests on over 100 crystals, our DFT code's and VASP's mean charges of an element differed by 0.01 e in the median, and by about 0.3 e at most, in perchlorates, where our DFT code's match a calculation with all the electrons."}, "notes": ["A Bader charge is not an oxidation state: in a salt it's usually smaller, and in an alloy it also counts how the atoms share the space.", "Our own script averages the atoms' charges, and gives any maximum of the density on a bond between two like atoms of a non-metal or metalloid to those atoms.", "Electrons between the atoms, as in an electride, count as an atom's unless the density has a maximum there."], "values": {"mean_charges_e": {"Ni": 0.42, "V": 1.44, "Se": -0.49, "S": -0.68}, "mean_basin_volumes_Å3": {"Ni": 12.1, "V": 9.0, "Se": 23.8, "S": 21.7}}, "structure": {"cell": {"a": 12.173, "b": 3.167, "c": 9.742, "beta": 116.1}, "sites": [["Ni", "2a", 0, 0, 0], ["V", "4i", 0.3302, 0, 0.7183], ["Se", "4i", -0.0016, 0, 0.2358], ["Se", "4i", 0.3351, 0, 0.4525], ["S", "4i", 0.1978, 0, 0.1218]], "relaxed_in": "r²SCAN+rVV10", "starting_structure": "a calculated one from the Open Quantum Materials Database"}, "ground_state": {"method": "r²SCAN+rVV10", "program": "our DFT code", "energy_above_hull_meV_per_atom": 96, "magnetic_order": "none"}, "run_times": {"this_property": ["Our DFT code, r²SCAN+rVV10 single point with Bader charges (9 atoms, 576 k-points): 18 s on 16 vCPUs (AMD EPYC)."]}}